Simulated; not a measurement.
{"formula": "Mg6In5Ga", "space_group": "C2/m", "property": "optical response and colour of a metal", "method": {"name": "r²SCAN", "program": "dft", "known_error": "In our tests on 21 metals, its reflectance near 633 nm missed the measured one by 4 percentage points in the median, but by 19 to 28 in copper, TiN and AuAl₂, and in an earlier test by 38 in VN."}, "notes": ["The spectrum is that of independent particles, without local fields or spin–orbit coupling. The free electrons' damping isn't calculated, but taken as 0.1 eV. The transitions between bands are smeared by 0.1 eV, and their lifetimes, which would smooth peaks and dips, are left out.", "A reflectance is a flat surface's at normal incidence, and the colour is that of its mirror reflection in daylight. They and ε are means over polarisations. The film is free-standing and has that mean ε, and the sunlight is AM1.5G. The sphere is far smaller than the wavelength, and a value for a range is a mean over photon energy. The dip is the lowest clear local minimum from 390 to 750 nm, and its place is only rough.", "The lowest plasmon is taken as the first energy at which ε₁ rises through zero with an ε₂ under 2, or under 5 if that zero is sharp. The strongest peak of energy loss can lie far higher. Over 8 eV ε₁ often grazes zero, so the plasmon can be many eV wide, and another zero could have counted. Its energy hasn't been tested against measurement."], "caution": "The crystal's structure or ground state is in some doubt; see the notes after the results.", "values": {"unscreened_plasma_energy_of_free_electrons_eV": 8.04, "least_unscreened_plasma_energy_over_polarisations_eV": 7.0, "polarisation_of_plasmon_and_onset": "in the direction in which the crystal conducts best", "lowest_plasmon_eV": 11.6, "interband_onset_eV": null, "reflectance_percent": {"450 nm": 83, "550 nm": 75, "633 nm": 70, "650 nm": 76}, "permittivity_at_633_nm": {"ε1": -13, "ε2": 16}, "dip_in_reflectance": {"wavelength_nm": 610, "reflectance_percent": 63}, "interband_ε2": {"0.5 eV": 63, "0.75 eV": 51, "1 eV": 22, "1.25 eV": 38, "1.5 eV": 28, "2 eV": 18, "3 eV": 8.0, "5 eV": 1.3}, "plasmonic_quality_−ε1/ε2_at_633_nm": 0.78, "colour_CIELAB": {"L*": 89, "a*": -4, "b*": -7, "C*": 8}, "sunlight_absorbed_by_an_opaque_piece_percent": 18, "daylight_through_a_10_nm_film_percent": 13, "width_of_hyperbolic_range_eV": 0.0, "absorption_of_a_small_sphere_in_water_um2_per_um3": {"400 to 700 nm": 7.2, "700 to 1350 nm": 1.9}, "mean_interband_ε2_from_800_to_2500_nm": 39}, "structure": {"cell": {"a": 9.663, "b": 9.98, "c": 5.747, "beta": 101.56}, "sites": [["Mg", "4i", 0.2538, 0, 0.7421], ["Mg", "8j", 0.2458, 0.3372, 0.7477], ["In", "2a", 0, 0, 0], ["In", "4g", 0, 0.3347, 0], ["In", "4h", 0, 0.1694, 0.5], ["Ga", "2d", 0, 0.5, 0.5]], "relaxed_in": "r²SCAN", "starting_structure": "a calculated one from the Alexandria database"}, "ground_state": {"method": "r²SCAN", "program": "dft", "energy_above_hull_meV_per_atom": 40, "magnetic_order": "none"}, "notes_on_the_results": {"notes": ["The free electrons' plasma energy is 8.04 eV (8.5 along b, 8.5 along c and 7.0 perpendicular to the bc plane). The plasmon is given for light polarised in the direction in which the crystal conducts best. With the transitions between bands, the lowest plasmon lies at 11.60 eV, where that polarisation's ε₁ rises through zero and ε₂, with the free electrons' part, is 0.08.", "Up to 8 eV, the mean ε₂ of the transitions between bands has local peaks of 42 at 1.3 eV and 33 at 2.2 eV. For light polarised in the direction in which the crystal conducts best, the ε₂ of the transitions between bands is already over 1 at 0.3 eV, the lowest energy that is looked at, so no onset is given. A clear window, in which it stays under 1 just above the plasmon, is looked for only where the plasmon lies under 5 eV.", "At 633 nm, depending on the polarisation, the reflectance runs from 65 to 73%, a contrast of 8 points.", "Between 0.5 and 5 eV, a small sphere of it in water absorbs with its most prominent peak at 2.00 eV, where its cross-section for each volume is 10 μm² per μm³ and ε is −11 + 15i for the polarisation that absorbs most. By 5 eV that cross-section has risen further, to 100. The sphere's plasmon needs ε₁ near −3.5 and a small ε₂.", "From 1.14 eV to 1.34 eV, ε₁ is negative for one polarisation and positive for another. But to count as hyperbolic it has to be larger in size than ε₂ in both, and no such range is 0.05 eV wide. Within that stretch it comes nearest at 1.20 eV, where ε is −55 + 39i along b and 13 + 28i perpendicular to the bc plane.", "The remaining notes are on the crystal's structure and ground state.", "Another structure of this formula, one from Alexandria in space group Cmmm, lies 26 meV per atom below the crystal."]}, "run_times": {"this_property": ["r²SCAN single point with independent-particle optics (12 atoms, 270 k-points, 135-point k-mesh for the optics, 148 bands, k·p interpolation between the k-points): 2.1 min on 16 vCPUs (Intel Xeon)."]}}